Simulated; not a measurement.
{"formula": "RbVOCl4", "space_group": "C2", "property": "refractive index and optical absorption", "method": {"name": "r²SCAN+rVV10 by independent particles, moved to HSE06's gap, without excitons, local fields, phonons or spin–orbit coupling", "program": "dft", "known_error": "In our tests on 54 crystals with direct gaps over 1.2 eV, it missed the refractive index measured below the gap by 3% on average, while Abbe numbers were about a quarter too high, and absorption near the edge was often only half the measured."}, "notes": ["The onsets share the error of HSE06's gap. In our tests on 25 oxides of early transition metals to which it gave 2 to 4 eV, HSE06 missed the measured gap, mostly an edge of absorption, by 0.4 eV on average, and was usually too wide.", "Coordinates of k are in the reciprocal axes of the conventional cell.", "The remaining notes are on the crystal's structure and ground state.", "The gap of a halide in r²SCAN+rVV10 is typically 25 to 35% too narrow, by our tests."], "values": {"refractive_index_at_long_wavelengths": 1.96, "electronic_permittivity": 3.86, "refractive_index_at_589_nm": 2.1, "refractive_index_at_589_nm_by_polarisation": {"along b": 1.9, "at 31° from c": 2.14, "at 11° from a": 2.25}, "birefringence_at_long_wavelengths": 0.202, "birefringence_at_589_nm": 0.357, "abbe_number": null, "onset_of_direct_absorption_at_1_per_μm_eV": 2.59, "onset_above_band_gap_eV": 0.05, "onset_of_direct_absorption_at_10_per_μm_eV": 2.97, "direct_absorption_at_589_nm_per_μm": 0, "efficiency_of_an_ideal_solar_cell_0.5_μm_thick_by_direct_absorption_percent": 10.3}, "structure": {"cell": {"a": 11.141, "b": 4.623, "c": 6.92, "beta": 109.67}, "sites": [["Rb", "2a", 0, 0, 0], ["V", "2b", 0, 0.4011, 0.5], ["O", "2b", 0, 0.0619, 0.5], ["Cl", "4c", 0.1435, 0.5092, 0.3471], ["Cl", "4c", 0.1544, 0.5058, 0.8063]], "relaxed_in": "r²SCAN+rVV10", "starting_structure": "a calculated one from the Alexandria database"}, "ground_state": {"method": "r²SCAN+rVV10", "program": "dft", "energy_above_hull_meV_per_atom": 0, "magnetic_order": "none"}, "notes_on_the_results": {"notes": ["Every transition is moved up by 1.07 eV, which makes the least direct gap 2.54 eV, as in HSE06. That is also its band gap.", "The transition across r²SCAN+rVV10's least direct gap, at the zone-boundary point k = (1, 0, 0), is forbidden or nearly so: its Kane energy 2|p|²/m is under 0.01 eV. No transition at that point up to 3.0 eV higher has a mean Kane energy of 1 eV.", "Some polarisation reaches 1 per μm at 2.55 eV, and at 3.12 eV all of them do, a spread of 0.56 eV. The first polarisation lies at 8° from a and the last along b, 90° apart.", "Up to 10 eV, the mean ε₂, smoothed by 0.1 eV, has peaks of 4.1 at 3.2 eV, 3.8 at 5.0 eV, 5.0 at 7.0 eV and 3.5 at 7.6 eV.", "The mean index rises by 0.2147 from 656 to 486 nm, for an Abbe number of 5.1, which doesn't count, since the crystal absorbs at or near those wavelengths.", "Sunlight (AM1.5G) offers 5.7 mA/cm² above the band gap of 2.54 eV, of which a film 500 nm thick on a mirror, with no reflection at its front, absorbs 5.0. With only the radiative loss of a perfect absorber with that gap, a film's efficiency would be 10.3%."]}, "run_times": {"this_property": ["HSE06 single point with band energies (7 atoms, 100 k-points, bands at 3 k-points): 24 s on 16 vCPUs (Intel Xeon).", "r²SCAN+rVV10 single point with independent-particle optics (7 atoms, 108 k-points, 65 bands, k·p interpolation between the k-points): 37 s on 4 vCPUs (Intel Xeon).", "r²SCAN+rVV10 single point with independent-particle optics (7 atoms, 108 k-points, 1 k-point for the optics, 16 empty bands): 32 s on 4 vCPUs (Intel Xeon).", "Together these used 11 vCPU-minutes."]}}